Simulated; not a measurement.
{"formula": "Ba3Cr2O8", "space_group": "C2", "property": "orbital make-up of the electronic states", "method": {"name": "r²SCAN+U (U = 1 eV on Cr), with Löwdin's projections of the states", "program": "our DFT code", "known_error": "In our tests on eleven compounds of Cr to Ni, VASP's U, which acts on other orbitals than our DFT code's, gave the d states 1 to 9 points more of the valence edge, in one made the lowest empty state another band's, and moved the d states' centre up by up to 0.4 eV and the anion's p down by up to 0.6 in the five where those were compared, while another choice of orbitals often changes a share by 10 to 60% of itself."}, "notes": ["Our DFT code projects the states on free atoms' orbitals, made orthogonal by Löwdin's method, and our own script averages over energy, so counts and shares are approximate.", "A shell's centre is the mean energy of the middle 80% of its filled states, over all its element's atoms, and its marks are the means around their 10% and 90% points. Its count includes its share of the bonds, so a formally empty shell has one too.", "What a shell has below the lowest energy that is counted, as in the 2s bands of N, O and F, is left out, so its count can be short.", "Energies are from the valence-band top, and states are counted down to −12 eV, or −17 for Ba 5p. A shell may have gaps between its marks, so its centre is a mean and needn't be a level. Weight in a distant band can pull a mark far out, and the centre too.", "The U lowers the filled states of the shell that it acts on and raises the empty ones, so these figures depend on its size.", "The shares of the highest filled and the lowest empty state are means over any states that are degenerate with them. Those within 0.3 eV can differ, since a flatter band nearby can outweigh that state.", "The rest of the states lies in shells that aren't named, such as most elements' outer s, or in no orbital, as between the atoms. Most metals' empty p shells aren't projected on, so their neighbours' counts and shares take in part of that weight.", "The empty d shell of Ba is projected on for the shares, and not for the counts.", "The d shell of Ba is wide enough to take in part of the neighbours' states, so its weight in the filled states can be too high.", "These states are calculated without spin–orbit coupling, which would split Ba 5p.", "The remaining notes are on the crystal's structure and ground state.", "r²SCAN+U can choose the wrong magnetic order, or give one to a crystal that really has none.", "With a U, an order of the d orbitals can distort a crystal far more than it really does."], "caution": "The crystal's structure or ground state is in some doubt; see the notes after the results.", "structure": {"cell": {"a": 9.949, "b": 5.754, "c": 7.851, "beta": 114.82}, "sites": [["Ba", "2a", 0, 0, 0], ["Ba", "4c", 0.2057, 0.9772, 0.6178], ["Cr", "4c", 0.0931, 0.4771, 0.7795], ["O", "4c", 0.0116, 0.721, 0.2986], ["O", "4c", 0.017, 0.239, 0.3077], ["O", "4c", 0.1705, 0.4456, 0.0142], ["O", "4c", 0.2262, 0.4837, 0.6964]], "relaxed_in": "r²SCAN+U (U = 1 eV on Cr)", "starting_structure": "a measured one from the Crystallography Open Database"}, "values": {"filled_shells": {"Ba 5p": {"electrons_per_atom": 5.9, "centre_eV": -12.43, "lower_mark_eV": -12.9, "upper_mark_eV": -11.5}, "Cr 3d": {"electrons_per_atom": 3.9, "centre_eV": -5.03, "lower_mark_eV": -5.8, "upper_mark_eV": -1.6}, "O 2p": {"electrons_per_atom": 4.9, "centre_eV": -4.01, "lower_mark_eV": -5.5, "upper_mark_eV": -2.7}}, "shares_within_0.3_eV_of_the_valence_band_top_percent": {"Cr 3d": 47, "O 2p": 44, "Ba 5d": 4, "the rest": 4}, "shares_within_0.3_eV_of_the_conduction_band_bottom_percent": {"Cr 3d": 56, "O 2p": 36, "Ba 5d": 4, "the rest": 4}, "shares_of_the_highest_filled_state_percent": {"O 2p": 48, "Cr 3d": 46, "Ba 5d": 2, "the rest": 3}, "shares_of_the_lowest_empty_state_percent": {"Cr 3d": 57, "O 2p": 33, "Ba 5d": 4, "the rest": 6}, "other_spins_edge_below_the_valence_band_top_eV": 2.4, "other_spins_edge_above_the_conduction_band_bottom_eV": 0.81, "top_and_bottom_have_opposite_spins": false}, "ground_state": {"method": "r²SCAN+U", "program": "our DFT code", "energy_above_hull_meV_per_atom": 0, "magnetic_order": "ferromagnetic"}, "notes_on_the_results": {"notes": ["The highest energy at which Ba 5p holds most of the states is −12.10 eV, and the next band begins 6.05 eV above that.", "The remaining notes are on the crystal's structure and ground state.", "The crystal's relaxation began in space group R-3m with 13 atoms in the primitive cell, and didn't keep that symmetry.", "The electrons with a U may settle in several states, and this is the lowest that a search found in this cell.", "In our tests on oxides of tetravalent or pentavalent Cr, so narrow a gap in r²SCAN with a U was typically a quarter of HSE06's. So it may be several times too narrow, though the only one that we could set against measurement was too wide."]}, "run_times": {"this_property": ["Our DFT code, r²SCAN+U single point with density of states, 2 runs (13 atoms, 144 k-points, 1,152-point k-mesh for the density of states, spin-polarised): 1.7 to 2.5 min each on 16 vCPUs (AMD EPYC).", "Of these, the runs added for the analysis of the shells used 27 vCPU-minutes.", "Of these, the runs added for the analysis of the band edges used 41 vCPU-minutes."]}}